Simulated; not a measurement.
{"material": "amorphous P₂O₅ on monolayer MoSe₂", "family": "amorphous insulators on monolayer channels", "design": {"channel": "MoSe2", "host": "P", "guest": null, "share": 0.5, "nitrogen": 0}, "what": "one periodic stack of amorphous P₂O₅ and monolayer MoSe₂, with two interfaces", "formula": "Mo12H8O99P38Se24", "method": "A stack is periodic, with one perfect trigonal prismatic sheet of 12 formula units between the two faces of a film of the insulator. The film was melted and quenched alone by the learned potential PET-MAD, with every mass set to 25 u, and four hydrogens on each face, which extra anions balance (two H₂O in an oxide). Restraints kept it within 21 Å, the anions apart, and each hydrogen on an anion near its face. That potential, with D3's dispersion, laid the sheet on the film and set the stack's height. Then r²SCAN+rVV10 relaxed its atoms for up to about eight steps at Γ, and r²SCAN at one other k-point lined up the sheet and the film's middle by the potentials at their atoms. The insulator's edges are medians over 6 cells of the glass alone, which PET-MAD quenched and r²SCAN relaxed. They are from PBE0 with 1/ε∞ of exact exchange, in one snapshot of PET-MAD's zero-point and 300 K vibrations. The sheet is cut from the 2H crystal, as r²SCAN+rVV10 relaxes that. Its edges are the free sheet's in HSE06, each moved as spin–orbit coupling moves r²SCAN's. The code is our DFT code, but for the crystal, the spin–orbit shifts and the glass's ε∞, which are VASP's.", "check_against_measurements": {"summary": "This method failed its check, against 20 barriers for holes by photoemission on MoS₂ and WS₂ of one or more layers. A change of insulator was 1.31 eV off (root mean square), where 0.5 was allowed and predicting no change gives 1.28. The values were 1.0 eV off, and the worst, one each of TiO₂ and ZnO, 2.5 eV. Three changes of channel on silica were 0.95 eV off, against 0.57. Six conduction edges by internal photoemission were from 0.4 eV too low to 1.4 eV too high. These figures are from before hydrogen was tethered to the anions in the melt. The channel's gap, which the barrier for electrons subtracts, is unchecked, as are the density, the permittivity and the bonds.", "properties": {}}, "caveats": ["The barriers rest on the dipoles of the film's faces, which the potential and the assumed amount of hydrogen set, and the standard errors leave that out. The potential feels no long-range field, and nothing keeps a film unpolarised. So a stack's barriers are for the film's middle, between faces whose own can differ by 2 eV. An insulator that is grown on a sheet may meet it quite differently, and its screening of the sheet's gap isn't included.", "A stack has a gap if r²SCAN gives it over 0.3 eV at its one k-point. The others are averaged in, and the mean is unsound if they are the majority.", "By our own rule, a cell is partly crystallised if its cations' strongest Bragg peak is over half a perfect crystal's. Glassy ones have 0.15 to 0.4 of it, and some lie between.", "The hybrid's gaps of these glasses can miss those of real films by about 2 eV either way. Silica's is 9.9 eV against a measured 8.9 (Afanas'ev and Stesmans, 2000).", "The quick quench leaves defects in some films, such as molecules of water, or silicon with under four anions."], "this_stack": {"electron_barrier_ev": 1.394, "hole_barrier_ev": 5.715, "r2scan_gap_at_one_k_point_ev": 2.001}, "mean_of_all_stacks": {"electron_barrier_ev": 2.018, "hole_barrier_ev": 5.092, "percent_with_a_gap": 81.25}, "partly_crystallised": false, "strongest_bragg_peak_of_the_cations": 0.235, "closest_pair_across_without_hydrogen": {"atoms": "Se–O", "angstrom": 3.08}, "hydrogens_on_no_anion": 0, "oxygens_with_two_or_more_hydrogens": 2, "quench_ps": 15.6, "structure_from_learned_potential": {"lattice_angstrom": [[11.46, 0.0, 0.0], [-5.73, 9.924, 0.0], [0.0, 0.0, 28.509]], "sites_fractional": [["Mo", 0.1582, 0.6584, 0.0503], ["Se", 0.827, 0.3243, 0.9932], ["Se", 0.824, 0.3252, 0.1089], ["Mo", 0.3245, 0.9915, 0.0506], ["Se", 0.9918, 0.6592, 0.9917], ["Se", 0.9909, 0.659, 0.1076], ["Mo", 0.1579, 0.1582, 0.0508], ["Se", 0.8239, 0.8251, 0.9918], ["Se", 0.8241, 0.8249, 0.1082], ["Mo", 0.3239, 0.4904, 0.0508], ["Se", 0.991, 0.1574, 0.9932], ["Se", 0.9905, 0.1568, 0.1091], ["Mo", 0.4908, 0.8244, 0.0509], ["Se", 0.1579, 0.4907, 0.9927], ["Se", 0.1584, 0.4928, 0.1092], ["Mo", 0.4907, 0.324, 0.0502], ["Se", 0.1588, 0.9926, 0.9923], ["Se", 0.1572, 0.9911, 0.1085], ["Mo", 0.6574, 0.658, 0.0502], ["Se", 0.3241, 0.3243, 0.9923], ["Se", 0.3248, 0.3245, 0.1088], ["Mo", 0.824, 0.9911, 0.0504], ["Se", 0.49, 0.6575, 0.9934], ["Se", 0.4904, 0.6567, 0.1085], ["Mo", 0.6577, 0.1577, 0.0504], ["Se", 0.3253, 0.8252, 0.9923], ["Se", 0.3238, 0.8245, 0.1088], ["Mo", 0.8249, 0.4915, 0.0501], ["Se", 0.4904, 0.1568, 0.9924], ["Se", 0.4913, 0.1586, 0.1086], ["Mo", 0.9911, 0.8257, 0.05], ["Se", 0.6582, 0.491, 0.9922], ["Se", 0.6575, 0.4916, 0.1076], ["Mo", 0.9922, 0.3244, 0.0514], ["Se", 0.6567, 0.9904, 0.9923], ["Se", 0.6585, 0.9922, 0.1082], ["O", 0.0773, 0.582, 0.3866], ["O", 0.6536, 0.5555, 0.7649], ["O", 0.8987, 0.4607, 0.5971], ["O", 0.1773, 0.3748, 0.7877], ["O", 0.8434, 0.6264, 0.2629], ["O", 0.6789, 0.3035, 0.9054], ["P", 0.4864, 0.7958, 0.7466], ["O", 0.7657, 0.7786, 0.3407], ["O", 0.5671, 0.3233, 0.7967], ["O", 0.9922, 0.2972, 0.5092], ["P", 0.8267, 0.7228, 0.3792], ["O", 0.8342, 0.7597, 0.5015], ["P", 0.8964, 0.7659, 0.5462], ["O", 0.8194, 0.8736, 0.2443], ["O", 0.4821, 0.7298, 0.8916], ["O", 0.4015, 0.6487, 0.7466], ["O", 0.0649, 0.982, 0.7958], ["O", 0.6828, 0.3182, 0.3216], ["O", 0.9782, 0.816, 0.2077], ["O", 0.5713, 0.4188, 0.3749], ["O", 0.8881, 0.4221, 0.4676], ["O", 0.4075, 0.4045, 0.7796], ["P", 0.295, 0.3833, 0.818], ["O", 0.3236, 0.0006, 0.5955], ["O", 0.2565, 0.2722, 0.8504], ["O", 0.75, 0.5829, 0.8485], ["O", 0.0665, 0.0022, 0.4697], ["P", 0.1083, 0.2678, 0.5273], ["O", 0.0003, 0.3247, 0.6354], ["O", 0.5979, 0.8133, 0.2019], ["P", 0.1775, 0.5289, 0.4054], ["P", 0.4943, 0.6259, 0.8673], ["O", 0.031, 0.9043, 0.5582], ["P", 0.63, 0.2228, 0.7927], ["P", 0.6941, 0.5334, 0.2438], ["O", 0.761, 0.275, 0.6527], ["O", 0.9958, 0.5456, 0.7681], ["P", 0.7175, 0.6496, 0.8114], ["P", 0.6173, 0.7608, 0.34], ["O", 0.8912, 0.9254, 0.8634], ["O", 0.4473, 0.1171, 0.2488], ["O", 0.9407, 0.6554, 0.5495], ["P", 0.8613, 0.8274, 0.6388], ["O", 0.5266, 0.5286, 0.8955], ["O", 0.7698, 0.3108, 0.8201], ["O", 0.9279, 0.9768, 0.6176], ["P", 0.1685, 0.1441, 0.444], ["P", 0.3475, 0.1448, 0.279], ["O", 0.979, 0.2297, 0.7381], ["O", 0.3554, 0.5268, 0.8406], ["O", 0.3801, 0.8595, 0.7458], ["O", 0.161, 0.8559, 0.7586], ["O", 0.2536, 0.1662, 0.2518], ["P", 0.5516, 0.5345, 0.399], ["O", 0.0439, 0.6328, 0.2193], ["O", 0.8027, 0.7419, 0.5909], ["O", 0.5678, 0.1293, 0.8377], ["P", 0.6821, 0.925, 0.6681], ["P", 0.1937, 0.7374, 0.3908], ["P", 0.9124, 0.3806, 0.6404], ["O", 0.9304, 0.8527, 0.4057], ["O", 0.2197, 0.3016, 0.7076], ["O", 0.1756, 0.8345, 0.4171], ["P", 0.9147, 0.0698, 0.7312], ["O", 0.2961, 0.6877, 0.4076], ["O", 0.2982, 0.1725, 0.4267], ["O", 0.9465, 0.4876, 0.6818], ["O", 0.3065, 0.8689, 0.255], ["O", 0.543, 0.8416, 0.6918], ["O", 0.3597, 0.1668, 0.6658], ["O", 0.4239, 0.4159, 0.6418], ["O", 0.8199, 0.9694, 0.4511], ["O", 0.5845, 0.3263, 0.6318], ["O", 0.1958, 0.4361, 0.3764], ["O", 0.5227, 0.0915, 0.6522], ["P", 0.6295, 0.2152, 0.6209], ["O", 0.8306, 0.7809, 0.7884], ["O", 0.1328, 0.4681, 0.7167], ["O", 0.454, 0.4896, 0.4361], ["O", 0.6454, 0.1984, 0.5718], ["O", 0.1714, 0.2523, 0.4793], ["P", 0.2073, 0.9786, 0.8016], ["P", 0.921, 0.9301, 0.8138], ["O", 0.2836, 0.9293, 0.6809], ["O", 0.5171, 0.9735, 0.2061], ["O", 0.0279, 0.2801, 0.885], ["O", 0.5899, 0.7523, 0.2857], ["O", 0.736, 0.8177, 0.6654], ["O", 0.0726, 0.7984, 0.2847], ["P", 0.9863, 0.7108, 0.2381], ["O", 0.627, 0.176, 0.7455], ["O", 0.648, 0.6323, 0.224], ["O", 0.9975, 0.0257, 0.7076], ["P", 0.0529, 0.04, 0.5831], ["O", 0.1644, 0.6908, 0.7034], ["O", 0.1394, 0.489, 0.4582], ["O", 0.2068, 0.3681, 0.558], ["O", 0.2557, 0.5716, 0.2516], ["O", 0.6017, 0.6789, 0.8252], ["O", 0.7726, 0.1478, 0.8815], ["O", 0.5266, 0.3599, 0.7127], ["O", 0.7026, 0.6424, 0.4138], ["O", 0.3143, 0.1014, 0.7793], ["O", 0.0484, 0.1096, 0.4066], ["O", 0.6119, 0.4863, 0.2917], ["P", 0.0217, 0.5949, 0.5743], ["O", 0.5921, 0.8816, 0.7795], ["P", 0.7033, 0.2282, 0.8693], ["P", 0.5884, 0.3657, 0.3263], ["O", 0.686, 0.9885, 0.6238], ["O", 0.1834, 0.1261, 0.6031], ["P", 0.0058, 0.433, 0.49], ["O", 0.675, 0.4269, 0.2119], ["O", 0.5254, 0.6051, 0.3551], ["O", 0.5964, 0.8535, 0.3678], ["O", 0.2408, 0.7831, 0.3369], ["O", 0.8765, 0.0197, 0.7842], ["O", 0.9423, 0.7835, 0.6641], ["O", 0.7764, 0.031, 0.7076], ["P", 0.0532, 0.5466, 0.7229], ["O", 0.8863, 0.6479, 0.3599], ["O", 0.5347, 0.9874, 0.2979], ["O", 0.0118, 0.116, 0.5452], ["P", 0.2218, 0.8634, 0.2975], ["P", 0.3658, 0.041, 0.6431], ["P", 0.2495, 0.8358, 0.7242], ["O", 0.2074, 0.917, 0.8462], ["O", 0.4333, 0.2555, 0.3159], ["P", 0.4616, 0.3216, 0.6585], ["P", 0.1356, 0.3391, 0.7333], ["O", 0.2735, 0.0111, 0.3136], ["P", 0.6726, 0.7819, 0.2375], ["P", 0.5349, 0.4064, 0.7626], ["O", 0.0684, 0.5378, 0.5322], ["P", 0.4721, 0.9905, 0.2542], ["O", 0.1288, 0.6789, 0.6061], ["P", 0.9419, 0.9746, 0.4357], ["H", 0.5554, 0.9032, 0.205], ["H", 0.1776, 0.5723, 0.2392], ["H", 0.914, 0.85, 0.2223], ["H", 0.2208, 0.4972, 0.2733], ["H", 0.0842, 0.2417, 0.8769], ["H", 0.8761, 0.197, 0.883], ["H", 0.0639, 0.327, 0.9142], ["H", 0.6114, 0.5312, 0.8861]]}, "structure_after_r2scan": {"lattice_angstrom": [[11.46, 0.0, 0.0], [-5.73, 9.924, 0.0], [0.0, 0.0, 28.509]], "sites_fractional": [["Mo", 0.1486, 0.6302, 0.0487], ["Se", 0.8173, 0.2962, 0.9911], ["Se", 0.815, 0.2966, 0.1074], ["Mo", 0.3153, 0.9628, 0.0487], ["Se", 0.9822, 0.6302, 0.9901], ["Se", 0.9816, 0.6304, 0.1065], ["Mo", 0.1492, 0.1293, 0.049], ["Se", 0.8141, 0.796, 0.9899], ["Se", 0.8143, 0.7961, 0.1067], ["Mo", 0.3143, 0.4613, 0.0493], ["Se", 0.982, 0.1288, 0.9912], ["Se", 0.9816, 0.1282, 0.1074], ["Mo", 0.4813, 0.7964, 0.0492], ["Se", 0.1482, 0.4621, 0.9909], ["Se", 0.1483, 0.4636, 0.1075], ["Mo", 0.4818, 0.2963, 0.0485], ["Se", 0.149, 0.9633, 0.9902], ["Se", 0.1486, 0.9624, 0.1071], ["Mo", 0.6483, 0.6295, 0.0487], ["Se", 0.3148, 0.2961, 0.9904], ["Se", 0.3158, 0.2956, 0.1075], ["Mo", 0.8144, 0.9624, 0.0486], ["Se", 0.4799, 0.6286, 0.9919], ["Se", 0.4812, 0.6283, 0.1072], ["Mo", 0.6488, 0.1301, 0.0487], ["Se", 0.3157, 0.7965, 0.9904], ["Se", 0.3144, 0.7962, 0.1074], ["Mo", 0.816, 0.4632, 0.0486], ["Se", 0.4819, 0.1295, 0.9903], ["Se", 0.482, 0.1303, 0.1069], ["Mo", 0.9816, 0.7968, 0.0483], ["Se", 0.6494, 0.4632, 0.9906], ["Se", 0.6489, 0.4632, 0.1066], ["Mo", 0.9819, 0.2957, 0.0495], ["Se", 0.6474, 0.9623, 0.9903], ["Se", 0.6492, 0.9643, 0.1067], ["O", 0.0682, 0.5742, 0.3842], ["O", 0.6768, 0.5671, 0.763], ["O", 0.9138, 0.4769, 0.5993], ["O", 0.2017, 0.3999, 0.7883], ["O", 0.8246, 0.619, 0.2631], ["O", 0.6964, 0.3199, 0.8973], ["P", 0.5093, 0.8095, 0.746], ["O", 0.7536, 0.7592, 0.3372], ["O", 0.5778, 0.3312, 0.793], ["O", 0.9864, 0.3087, 0.5102], ["P", 0.8187, 0.7243, 0.3802], ["O", 0.8505, 0.7646, 0.4996], ["P", 0.9092, 0.7822, 0.5456], ["O", 0.7983, 0.8655, 0.2423], ["O", 0.5189, 0.749, 0.8918], ["O", 0.4317, 0.6624, 0.7419], ["O", 0.0817, 0.9928, 0.7958], ["O", 0.6623, 0.3186, 0.3307], ["O", 0.9601, 0.8078, 0.2069], ["O", 0.5387, 0.4177, 0.3776], ["O", 0.8834, 0.4372, 0.4705], ["O", 0.432, 0.4305, 0.7806], ["P", 0.3164, 0.4013, 0.8195], ["O", 0.3168, 0.9971, 0.6004], ["O", 0.2772, 0.2835, 0.8481], ["O", 0.7809, 0.5971, 0.8458], ["O", 0.0615, 0.0136, 0.4667], ["P", 0.1064, 0.2828, 0.5257], ["O", 0.9958, 0.323, 0.6363], ["O", 0.5686, 0.7979, 0.203], ["P", 0.1727, 0.5298, 0.4045], ["P", 0.5198, 0.6382, 0.8683], ["O", 0.0417, 0.9235, 0.5557], ["P", 0.6257, 0.2177, 0.7887], ["P", 0.6728, 0.5251, 0.2463], ["O", 0.7662, 0.3011, 0.6554], ["O", 0.0294, 0.5508, 0.7701], ["P", 0.7402, 0.6606, 0.8104], ["P", 0.6157, 0.7651, 0.3395], ["O", 0.9062, 0.9328, 0.8634], ["O", 0.4369, 0.1142, 0.2516], ["O", 0.9537, 0.6747, 0.5557], ["P", 0.8732, 0.8469, 0.6375], ["O", 0.5412, 0.5293, 0.893], ["O", 0.7709, 0.299, 0.8118], ["O", 0.9494, 0.9983, 0.6183], ["P", 0.152, 0.1561, 0.4398], ["P", 0.3341, 0.144, 0.2782], ["O", 0.0025, 0.2444, 0.74], ["O", 0.3755, 0.5427, 0.8432], ["O", 0.3949, 0.8614, 0.7517], ["O", 0.1763, 0.8609, 0.7611], ["O", 0.2442, 0.1674, 0.2496], ["P", 0.5378, 0.5423, 0.4019], ["O", 0.0278, 0.6266, 0.2201], ["O", 0.8124, 0.7686, 0.5882], ["O", 0.5657, 0.1317, 0.8349], ["P", 0.7017, 0.953, 0.6691], ["P", 0.1763, 0.7325, 0.3905], ["P", 0.9206, 0.3924, 0.6424], ["O", 0.9104, 0.8657, 0.4035], ["O", 0.2408, 0.3056, 0.7125], ["O", 0.1519, 0.8198, 0.4203], ["P", 0.934, 0.0844, 0.7329], ["O", 0.2857, 0.6893, 0.406], ["O", 0.2777, 0.187, 0.4181], ["O", 0.9679, 0.5009, 0.6837], ["O", 0.2869, 0.8659, 0.2549], ["O", 0.5609, 0.8716, 0.6918], ["O", 0.3665, 0.1752, 0.6674], ["O", 0.4183, 0.4199, 0.641], ["O", 0.8084, 0.9694, 0.4605], ["O", 0.5831, 0.3375, 0.6295], ["O", 0.1959, 0.4337, 0.3797], ["O", 0.5337, 0.107, 0.649], ["P", 0.6398, 0.2363, 0.6205], ["O", 0.8489, 0.795, 0.7867], ["O", 0.1572, 0.4765, 0.713], ["O", 0.449, 0.508, 0.4415], ["O", 0.6685, 0.2262, 0.5721], ["O", 0.1639, 0.2641, 0.4773], ["P", 0.2239, 0.9916, 0.8026], ["P", 0.9374, 0.9397, 0.814], ["O", 0.3136, 0.9454, 0.6867], ["O", 0.5031, 0.9687, 0.2083], ["O", 0.0213, 0.2671, 0.8837], ["O", 0.5755, 0.7482, 0.2869], ["O", 0.7504, 0.8417, 0.6642], ["O", 0.0526, 0.7921, 0.2849], ["P", 0.9669, 0.7025, 0.2374], ["O", 0.6081, 0.1647, 0.7416], ["O", 0.6261, 0.6221, 0.2255], ["O", 0.0105, 0.0355, 0.7077], ["P", 0.0673, 0.0597, 0.5809], ["O", 0.1873, 0.7023, 0.7041], ["O", 0.132, 0.494, 0.4579], ["O", 0.2067, 0.3856, 0.5554], ["O", 0.2379, 0.5979, 0.2694], ["O", 0.6218, 0.685, 0.8241], ["O", 0.7687, 0.1423, 0.8768], ["O", 0.5357, 0.3779, 0.7106], ["O", 0.6937, 0.643, 0.4142], ["O", 0.3284, 0.1094, 0.7773], ["O", 0.0205, 0.1193, 0.4081], ["O", 0.5979, 0.4885, 0.2963], ["P", 0.0357, 0.6098, 0.5761], ["O", 0.6168, 0.8917, 0.7789], ["P", 0.7078, 0.2295, 0.8645], ["P", 0.5664, 0.3648, 0.3301], ["O", 0.7106, 0.022, 0.6256], ["O", 0.2018, 0.1475, 0.5975], ["P", 0.0029, 0.446, 0.4905], ["O", 0.6443, 0.4094, 0.2179], ["O", 0.512, 0.6162, 0.3593], ["O", 0.6226, 0.873, 0.3675], ["O", 0.2238, 0.7881, 0.3384], ["O", 0.8962, 0.0339, 0.7852], ["O", 0.9454, 0.7911, 0.6617], ["O", 0.7963, 0.052, 0.7098], ["P", 0.0799, 0.5557, 0.7234], ["O", 0.8921, 0.6577, 0.3664], ["O", 0.5088, 0.9723, 0.3004], ["O", 0.0159, 0.1313, 0.545], ["P", 0.202, 0.8615, 0.297], ["P", 0.3748, 0.0504, 0.6456], ["P", 0.2691, 0.8444, 0.728], ["O", 0.228, 0.9359, 0.8478], ["O", 0.415, 0.2544, 0.3163], ["P", 0.4623, 0.3314, 0.6587], ["P", 0.1594, 0.3518, 0.7354], ["O", 0.2528, 0.0097, 0.3125], ["P", 0.6518, 0.7729, 0.2366], ["P", 0.5513, 0.4221, 0.7614], ["O", 0.0734, 0.5534, 0.5317], ["P", 0.4542, 0.9824, 0.2557], ["O", 0.1478, 0.6898, 0.6068], ["P", 0.9255, 0.9804, 0.4377], ["H", 0.5364, 0.8936, 0.2058], ["H", 0.1746, 0.5849, 0.2448], ["H", 0.896, 0.8419, 0.2197], ["H", 0.2271, 0.5102, 0.2745], ["H", 0.0594, 0.2087, 0.887], ["H", 0.8723, 0.1912, 0.8826], ["H", 0.0566, 0.3279, 0.9104], ["H", 0.6319, 0.5407, 0.8937]]}, "definitions": "The barrier for holes is the channel's valence edge less the insulator's, and that for electrons is the insulator's conduction edge less the channel's. By our own rule, the glass's valence edge passes over one filled level for every 20 anions, which in oxides usually puts it 0.2 to 0.7 eV under the highest, and with nitrogen can put it further. Its conduction edge passes over up to as many empty levels that are spread over fewer than ten atoms.", "run_times": ["r²SCAN and HSE06 on the channel in our DFT code, 2 runs (3 to 12 atoms): 10 to 58 s each on 16 vCPUs (AMD EPYC).", "melt, quench and vibrations of the glass with PET-MAD, 6 runs (112 atoms): 2,227 to 4,585 s each on 4 vCPUs (AMD EPYC).", "r²SCAN relaxation of the glass in our DFT code, 6 runs (112 atoms): 419 to 1,302 s each on 16 vCPUs (AMD EPYC, Intel Xeon).", "levels of the glass in our DFT code, once with HSE06 and twice with dielectric-dependent PBE0, 6 runs (112 atoms): 231 to 445 s each on 16 vCPUs (AMD EPYC, Intel Xeon).", "melt and quench of the film with PET-MAD, 16 runs (145 atoms): 1,246 to 2,628 s each on 4 vCPUs (AMD EPYC, Intel Xeon).", "relaxation of the sheet on the film with PET-MAD and D3, 16 runs (181 atoms): 330 to 642 s each on 4 vCPUs (AMD EPYC, Intel Xeon).", "r²SCAN+rVV10 relaxation of the stack in our DFT code, 16 runs (181 atoms): 85 to 397 s each on 16 vCPUs (AMD EPYC, Intel Xeon)."]}